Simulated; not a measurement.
{"material": "amorphous In₄₆Al₃₅Sn₁₁Zn₈ oxide", "nominal_atomic_percent": {"Al": 13.92, "In": 18.29, "O": 60.24, "Sn": 4.37, "Zn": 3.18}, "how_its_cells_were_made": "The learned potential PET-MAD-S 1.6 cooled 6 melts of about 99 atoms (starting temperature 3400 to 3700 K) at 76 to 82 K/ps, with its pressure corrected to DFT's, to 45% of their starting temperature, and then to 300 K in a few ps. VASP, in r²SCAN+rVV10 without spin, then relaxed each glass's atoms and volume at 0 K. Springs kept the hot anions from pairing. So fast a quench leaves more disorder than a real glass has, and the composition may really crystallise or unmix.", "cell": "Number 2 of 6. One cell's values scatter about the glass's.", "atoms_in_the_cell": {"Al": 14, "In": 18, "O": 61, "Sn": 5, "Zn": 3}, "structure": {"method": "A learned potential's quench, last relaxed in r²SCAN+rVV10 by our DFT code.", "cubic_cell_side_angstrom": 10.767, "positions_angstrom": {"Al": [[2.29, 0.66, 10.29], [5.23, 1.57, 0.44], [9.78, 10.74, 3.43], [2.49, 3.4, 10.54], [8.36, 5.18, 2.97], [3.11, 9.18, 7.88], [10.29, 10.29, 9.3], [6.78, 5.74, 6.53], [4.5, 2.62, 8.4], [10.0, 4.57, 0.14], [0.44, 8.09, 7.19], [4.6, 9.38, 10.47], [7.89, 2.49, 1.4], [2.92, 7.86, 2.25]], "In": [[7.02, 0.54, 8.88], [7.41, 3.06, 4.85], [10.65, 2.73, 4.55], [1.45, 7.41, 10.11], [4.39, 5.9, 9.17], [4.98, 5.01, 2.11], [1.52, 5.06, 2.42], [10.21, 7.44, 2.22], [8.24, 9.73, 1.02], [4.06, 4.1, 5.54], [6.85, 7.88, 3.81], [1.54, 4.62, 7.63], [0.2, 1.78, 1.02], [9.76, 6.28, 5.38], [7.13, 6.9, 10.6], [9.09, 10.38, 6.14], [9.36, 6.0, 8.56], [1.99, 10.13, 4.99]], "O": [[5.4, 5.84, 0.22], [1.99, 8.52, 6.53], [8.94, 1.97, 5.84], [10.06, 1.62, 2.87], [0.93, 3.86, 0.68], [10.09, 9.58, 2.2], [3.36, 6.21, 2.82], [3.28, 3.03, 7.19], [10.69, 6.12, 10.17], [9.3, 2.85, 0.43], [6.52, 2.7, 0.32], [10.27, 0.54, 7.83], [9.88, 8.42, 6.13], [0.29, 6.32, 7.2], [10.41, 4.01, 8.77], [6.11, 4.41, 5.68], [3.03, 7.58, 8.85], [8.27, 5.09, 10.21], [0.63, 2.92, 6.54], [5.72, 0.04, 10.5], [8.03, 7.57, 8.7], [7.7, 0.82, 1.91], [1.65, 2.11, 9.41], [0.59, 0.06, 10.56], [2.62, 4.81, 9.44], [2.49, 8.57, 3.79], [7.33, 10.09, 7.22], [4.52, 3.56, 3.66], [1.41, 7.28, 1.41], [0.09, 0.12, 4.85], [0.66, 6.32, 3.97], [8.44, 5.25, 6.84], [2.27, 1.28, 1.26], [6.66, 5.96, 2.85], [7.56, 3.53, 2.76], [4.75, 9.25, 7.18], [9.22, 4.37, 4.44], [5.73, 8.32, 9.64], [2.83, 0.07, 6.91], [6.12, 1.42, 4.85], [7.9, 2.36, 8.51], [6.57, 9.16, 2.21], [1.66, 3.26, 3.57], [5.38, 9.66, 4.57], [3.97, 2.1, 10.06], [3.43, 3.73, 1.31], [2.77, 5.55, 6.13], [8.65, 7.75, 0.83], [8.23, 10.31, 4.21], [5.63, 6.44, 7.64], [8.66, 10.45, 9.91], [8.77, 6.94, 3.68], [3.3, 0.96, 4.5], [5.4, 4.05, 8.64], [5.36, 1.27, 7.67], [3.2, 10.11, 9.52], [3.79, 8.71, 1.05], [9.76, 5.27, 1.83], [6.98, 7.38, 5.8], [0.31, 8.77, 8.81], [4.91, 1.15, 2.12]], "Sn": [[4.84, 0.23, 6.01], [6.34, 0.12, 3.28], [9.67, 2.52, 7.69], [3.28, 2.18, 2.85], [6.47, 8.29, 7.66]], "Zn": [[1.86, 1.62, 7.45], [2.29, 6.97, 4.93], [7.04, 3.81, 9.55]]}}, "density": {"method": "The volume that VASP's r²SCAN+rVV10 gave after the learned potential's quench.", "known_error": "It was 4% from the measured density (root mean square) in 45 oxide glasses and dense films.", "g_per_cm3": 5.6}, "thermal_conductivity": {"method": "Calculated by the harmonic theory of Allen and Feldman, in r²SCAN+rVV10 without spin, by our plane-wave PAW DFT code. That relaxed the cell's atoms again at its volume, to 0.003 eV/Å, and found its force constants by perturbation theory, at 500 eV and Γ. They were interpolated to 4×4×4 wavevectors, with the long-ranged forces of the Born charges. A mode's diffusivity sums its couplings to the others by the heat flux, and we gave that sum's delta function a Gaussian's standard deviation of 1.2 meV, which is four spacings of the lower half of the modes. The modes have Bose–Einstein statistics, and the structure is frozen at every temperature. Anharmonicity, the long free paths of sound waves, any electrons' heat and a film's interfaces are left out.", "known_error": "It usually reads low, and it failed its check on films. For about 55 bulk oxide glasses at room temperature, it gave a median 0.8 of the measured value, and 0.65 to 1.1 for eight in ten. About a quarter of those were measured as diffusivities, which we multiplied by our own heat capacities. For 19 oxide and nitride films the median was 0.8 too, but that range was 0.5 to 1.6, and it predicted the changes between one laboratory's films no better than assuming none. In–Zn and In–Ga–Zn oxides read 0.45 to 0.75, and no oxide of Hf or Zr could be checked. Other temperatures are nearly unchecked, and the cold values can be much lower still, as Si₃N₄'s was at 100 K.", "at_300_k_w_per_m_k": 0.79, "along_x_y_and_z_at_300_k_w_per_m_k": [0.799, 0.764, 0.808], "by_temperature_w_per_m_k": {"100 K": 0.419, "150 K": 0.563, "200 K": 0.665, "250 K": 0.738, "300 K": 0.79, "400 K": 0.855, "500 K": 0.892, "600 K": 0.914}}, "dielectric_response": {"method": "Perturbation theory in r²SCAN+rVV10 by our DFT code, on a shifted 2×2×2 mesh, with the ions' part from the harmonic modes at Γ. One soft mode can dominate that part in a cell.", "known_error": "These weren't themselves checked against measurements. In 356 oxide cells both constants were a median 2% above those of a method in VASP, whose static constant erred by about 25% against measured oxides. That one was 1.6 to 1.8 times too high for five of nine films with much La or Zr, and only 0.4 to 0.6 of the four highest measured constants, those of Nb₂O₅, SrTa₂O₆, LaLuO₃ and a bismuth borate.", "electronic_dielectric_constant": 3.79, "static_dielectric_constant": 19.7, "mean_born_charges_e": {"Al": 2.8, "In": 3.22, "O": -2.02, "Sn": 3.95, "Zn": 2.13}}, "run_times": ["r²SCAN+rVV10 relaxation, perturbation theory with a field and Allen–Feldman sums in our DFT code (101 atoms): 523 s on 16 vCPUs (AMD EPYC)."]}